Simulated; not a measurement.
{"material": "amorphous SiO₂/largely crystalline HfO₂ with an oxide layer of 75% In and 25% Ca", "family": "dipole layers between amorphous silica and largely crystalline hafnia", "design": {"dopant": "Ca", "codopant": "In", "share": 75}, "added_cations_1e14_per_cm2": {"Ca": 1.81, "In": 5.44}, "method": "Learned potentials made this structure. NEP89 quenched the two films, and PET-MAD relaxed them, and then, with every mass set to 25 u, melted the middle of the stack at 5000 K, held it at 3200 K for 4.5 ps, cooled it to 1400 K in 9 ps and then to 100 K, and relaxed it. r²SCAN at 500 eV (PAW, Γ point, dipole correction) then relaxed it for up to 12 steps, towards 0.12 eV/Å. Atoms tagged 0 stayed where the potentials put them, and those tagged 2 moved as one body. The undoped stacks' and crystalline oxides' values were calculated beforehand in the DFT code, with the same PAW files. A threshold shift is the vacuum step of a blank, which is the same stack with a layer of HfO₂, less this stack's.", "check_against_measurements": "This method missed its check: for six elements, differences between mean shifts were 0.32 V off, where 0.25 was allowed and predicting no change gives 0.44. That supports a large change's direction, and not its size. The other quantities are unchecked. No measured shift was compared for Ca. No measured shift was compared for In.", "limits": "There is no silicon channel, gate metal or fixed charge, and the layer was put at the interface by hand. The potentials have no explicit long-range electrostatics. PET-MAD's energies favour large dipoles more than r²SCAN's do, so it probably exaggerates differences between layers. The slab's free faces can set its gap. The melt's height is fixed by an assumed volume for each oxide, which the added thickness mostly repeats.", "note": "This is one small glass. Its step scatters from glass to glass by 0.6 to 1.2 V, depending on the layer, so only the mean of many is a prediction. A state's shares are as the DFT code divides it among the atoms, and another division would give other shares.", "zero_of_the_shifts": "The blank only adds HfO₂ to HfO₂, which should shift nothing, yet its vacuum step lies 0.26 ± 0.05 V from that of the stack with no layer, for an unknown cause. So the zero of these shifts is unsure by about that much, and those from the blank were mostly more negative than the measured ones.", "threshold_shift_of_all_cells_V": {"mean": -0.485, "standard_error": 0.079, "cells": 127, "mean_from_the_stack_with_no_layer": -0.219}, "r2SCAN": {"vacuum_step_hafnia_less_silica_eV": -0.79, "slab_gap_eV": 2.943, "highest_filled_state_shares": {"O": 0.95, "Si": 0.01, "Hf": 0.03, "In": 0.02, "Ca": 0.0}, "lowest_empty_state_shares": {"O": 0.54, "Si": 0.02, "Hf": 0.04, "In": 0.39, "Ca": 0.01}, "threshold_shift_V": -0.671, "largest_force_left_eV_per_angstrom": 0.154, "dopants": {"Ca": {"effective_coordination_number": 5.85, "oxygen_bond_angstrom": 2.351, "share_of_its_oxygens_on_Si": 0.54, "share_of_its_oxygens_on_Hf": 0.62}, "In": {"effective_coordination_number": 4.94, "oxygen_bond_angstrom": 2.154, "share_of_its_oxygens_on_Si": 0.19, "share_of_its_oxygens_on_Hf": 0.71}}, "Si_O_Si_bridges": 44, "oxygens_on_one_Si": 8, "O_O_bonds": 0}, "structure_from_the_learned_potentials": {"cell_angstrom": [10.5, 10.5, 29.0], "elements": "O Si O O O O O O O O O O O Si Si Si O O Si Si O O O O Si Si O Si Si O Si O Si O O O O Si O Si Si O O O Si O O O O O Si O O O O O O O Si O Si O Si O O Si Si Si Si O O O Hf O O Hf Hf O O O O O O O O O O O O Hf O O O Hf O Hf O O O O O O Hf O Hf O O Hf Hf Hf O O Hf O O O Hf Hf O O O O Hf O Hf Hf O Hf O Hf O Hf O O Hf Hf O O O Hf O O O Hf O O O O In In Ca Ca In O In In O O O O O In O", "tags": "0110011100010000110011011111000110010011100000101001011000011110001100111112112222211121222111121121222111221121222211221121212211222112221112121111111111111111111", "positions_angstrom": [[9.02, 7.674, 6.098], [8.753, 9.112, 12.1], [3.321, 7.403, 10.616], [6.569, 7.898, 8.708], [5.704, 0.952, 7.749], [8.66, 1.055, 17.939], [5.154, 6.177, 13.151], [2.449, 1.935, 9.55], [7.184, 9.766, 6.16], [5.627, 4.313, 5.532], [6.888, 3.154, 7.416], [2.569, 6.111, 15.026], [9.786, 10.264, 6.057], [10.114, 6.482, 6.436], [3.222, 9.884, 6.378], [6.782, 3.162, 5.788], [7.661, 6.005, 12.342], [4.323, 1.297, 16.227], [4.653, 4.762, 6.797], [9.652, 3.538, 6.072], [5.775, 6.045, 10.486], [1.05, 6.164, 10.647], [3.261, 10.345, 7.93], [5.779, 2.692, 9.788], [6.134, 5.584, 12.034], [2.43, 6.3, 9.821], [2.229, 9.905, 10.278], [8.975, 6.323, 13.211], [9.175, 4.836, 8.694], [6.327, 1.685, 5.298], [5.993, 0.391, 6.225], [6.803, 10.174, 9.993], [3.176, 8.901, 11.214], [0.166, 2.249, 5.931], [3.303, 5.57, 6.373], [10.142, 5.306, 12.638], [5.41, 5.811, 7.763], [2.508, 6.942, 6.79], [4.659, 9.53, 11.408], [5.418, 2.698, 11.361], [7.672, 8.931, 9.376], [2.224, 7.022, 8.382], [3.272, 8.268, 6.297], [9.987, 6.098, 8.028], [8.67, 9.215, 6.588], [1.891, 0.118, 5.756], [8.573, 8.406, 10.612], [4.352, 3.371, 7.634], [10.436, 0.441, 15.843], [10.084, 5.055, 5.625], [0.534, 0.724, 6.46], [9.716, 4.372, 10.132], [1.067, 7.062, 6.078], [1.315, 3.589, 11.393], [6.136, 3.926, 12.1], [8.748, 9.251, 8.21], [8.274, 3.358, 5.216], [9.363, 3.619, 7.655], [5.638, 2.512, 8.222], [3.81, 2.882, 11.511], [6.125, 10.234, 11.48], [2.374, 8.921, 12.616], [0.281, 4.864, 11.236], [4.597, 10.316, 5.658], [0.81, 0.624, 8.089], [6.348, 6.304, 8.963], [2.635, 3.278, 10.466], [1.58, 0.73, 15.931], [2.168, 0.381, 8.979], [7.698, 5.417, 8.958], [7.17, 9.512, 12.494], [2.971, 4.732, 9.732], [0.297, 7.562, 18.492], [9.412, 9.096, 17.964], [7.255, 8.9, 19.93], [2.011, 0.764, 23.351], [1.926, 10.237, 19.595], [2.382, 3.619, 17.89], [3.76, 7.162, 23.783], [3.76, 9.97, 23.724], [7.259, 9.971, 23.731], [7.262, 1.913, 23.782], [3.761, 4.72, 23.729], [0.261, 0.836, 19.682], [8.735, 3.742, 18.173], [5.751, 1.026, 18.223], [9.001, 4.767, 21.775], [2.0, 0.96, 17.522], [9.009, 7.488, 21.967], [9.01, 0.766, 23.354], [5.509, 10.015, 21.77], [8.872, 6.09, 14.783], [3.748, 6.12, 19.911], [5.537, 10.188, 19.702], [0.237, 8.819, 20.136], [2.011, 6.014, 23.356], [7.012, 0.759, 15.558], [4.45, 8.131, 15.495], [9.0, 10.015, 21.769], [1.954, 6.328, 18.082], [7.258, 4.722, 23.737], [5.51, 4.766, 21.774], [5.512, 0.765, 23.355], [7.3, 8.753, 16.431], [8.991, 5.057, 19.695], [5.166, 8.969, 18.091], [3.76, 1.91, 23.781], [0.261, 3.351, 22.256], [8.625, 10.316, 16.387], [5.433, 4.97, 19.568], [2.008, 4.762, 21.773], [7.2, 6.096, 19.627], [3.762, 8.6, 22.252], [2.011, 2.236, 21.964], [5.511, 7.487, 21.97], [2.008, 10.011, 21.768], [3.659, 7.539, 18.488], [2.021, 4.849, 19.595], [0.258, 9.97, 23.721], [0.261, 7.162, 23.781], [3.743, 8.824, 20.14], [3.643, 0.844, 19.633], [0.261, 8.599, 22.251], [1.809, 2.051, 15.008], [7.261, 3.356, 22.258], [7.222, 2.345, 18.697], [7.262, 7.164, 23.784], [3.761, 3.351, 22.255], [3.754, 3.577, 20.064], [8.924, 4.866, 16.317], [0.262, 1.911, 23.78], [9.009, 6.017, 23.359], [5.513, 2.238, 21.969], [0.302, 3.688, 20.032], [9.046, 10.263, 19.671], [5.512, 6.016, 23.359], [9.011, 2.239, 21.967], [0.259, 4.721, 23.726], [7.354, 0.931, 20.134], [3.85, 2.163, 18.133], [5.249, 6.316, 17.794], [2.01, 7.485, 21.966], [0.157, 4.045, 16.202], [7.26, 8.605, 22.255], [7.373, 3.825, 15.755], [7.198, 3.672, 20.2], [5.534, 3.49, 18.123], [4.296, 4.034, 15.429], [2.162, 4.076, 15.689], [2.617, 8.082, 14.489], [1.126, 0.425, 13.052], [0.199, 2.468, 18.049], [5.819, 2.593, 15.556], [5.887, 1.275, 11.977], [4.743, 6.034, 15.187], [5.42, 9.899, 16.169], [9.126, 6.362, 17.808], [2.162, 9.98, 15.092], [1.97, 8.81, 18.155], [9.326, 7.899, 13.038], [0.2, 6.174, 19.914], [7.099, 7.596, 18.145], [9.737, 10.341, 12.252]]}, "structure_after_r2SCAN": {"cell_angstrom": [10.5, 10.5, 29.0], "elements": "O Si O O O O O O O O O O O Si Si Si O O Si Si O O O O Si Si O Si Si O Si O Si O O O O Si O Si Si O O O Si O O O O O Si O O O O O O O Si O Si O Si O O Si Si Si Si O O O Hf O O Hf Hf O O O O O O O O O O O O Hf O O O Hf O Hf O O O O O O Hf O Hf O O Hf Hf Hf O O Hf O O O Hf Hf O O O O Hf O Hf Hf O Hf O Hf O Hf O O Hf Hf O O O Hf O O O Hf O O O O In In Ca Ca In O In In O O O O O In O", "tags": "0110011100010000110011011111000110010011100000101001011000011110001100111112112222211121222111121121222111221121222211221121212211222112221112121111111111111111111", "positions_angstrom": [[9.02, 7.674, 6.098], [8.772, 9.035, 12.002], [3.39, 7.366, 10.534], [6.569, 7.898, 8.708], [5.704, 0.952, 7.749], [7.877, 0.478, 17.489], [4.935, 6.065, 13.065], [2.407, 1.924, 9.585], [7.184, 9.766, 6.16], [5.627, 4.313, 5.532], [6.888, 3.154, 7.416], [1.936, 5.678, 14.424], [9.786, 10.264, 6.057], [10.114, 6.482, 6.436], [3.222, 9.884, 6.378], [6.782, 3.162, 5.788], [7.504, 6.119, 12.272], [3.607, 0.86, 15.68], [4.653, 4.762, 6.797], [9.652, 3.538, 6.072], [5.699, 6.01, 10.433], [1.071, 6.179, 10.691], [3.261, 10.345, 7.93], [5.771, 2.645, 9.783], [6.011, 5.566, 11.992], [2.43, 6.284, 9.813], [2.288, 9.902, 10.28], [8.834, 6.304, 13.143], [9.175, 4.836, 8.694], [6.327, 1.685, 5.298], [5.993, 0.391, 6.225], [6.883, 10.182, 10.007], [3.268, 8.841, 11.166], [0.166, 2.249, 5.931], [3.303, 5.57, 6.373], [9.998, 5.29, 12.575], [5.41, 5.811, 7.763], [2.508, 6.942, 6.79], [4.74, 9.487, 11.354], [5.419, 2.682, 11.35], [7.678, 8.906, 9.365], [2.224, 7.022, 8.382], [3.272, 8.268, 6.297], [9.987, 6.098, 8.028], [8.67, 9.215, 6.588], [1.891, 0.118, 5.756], [8.51, 8.25, 10.578], [4.352, 3.371, 7.634], [9.635, 0.284, 15.548], [10.084, 5.055, 5.625], [0.534, 0.724, 6.46], [9.758, 4.359, 10.102], [1.067, 7.062, 6.078], [1.316, 3.61, 11.433], [6.148, 3.921, 12.028], [8.748, 9.251, 8.21], [8.274, 3.358, 5.216], [9.363, 3.619, 7.655], [5.638, 2.512, 8.222], [3.81, 2.871, 11.5], [6.18, 10.23, 11.48], [2.479, 8.814, 12.545], [0.273, 4.871, 11.239], [4.597, 10.316, 5.658], [0.81, 0.624, 8.089], [6.348, 6.304, 8.963], [2.615, 3.278, 10.484], [0.768, 0.339, 15.449], [2.168, 0.381, 8.979], [7.698, 5.417, 8.958], [7.232, 9.508, 12.497], [2.929, 4.707, 9.706], [-0.455, 7.037, 17.93], [8.63, 8.543, 17.377], [6.555, 8.348, 19.424], [1.248, 0.203, 22.793], [1.176, 9.7, 19.066], [1.614, 3.134, 17.348], [2.997, 6.602, 23.224], [2.997, 9.409, 23.165], [6.496, 9.411, 23.173], [6.498, 1.352, 23.223], [2.997, 4.16, 23.17], [-0.495, 0.277, 19.138], [7.943, 3.204, 17.572], [4.949, 0.484, 17.71], [8.237, 4.206, 21.217], [1.303, 0.487, 17.013], [8.246, 6.928, 21.409], [8.246, 0.206, 22.795], [4.746, 9.454, 21.212], [8.624, 6.008, 14.684], [3.026, 5.589, 19.198], [4.772, 9.665, 19.207], [-0.53, 8.263, 19.574], [1.247, 5.454, 22.797], [6.334, 0.497, 15.221], [3.447, 7.709, 15.527], [8.236, 9.455, 21.211], [1.176, 5.82, 17.464], [6.495, 4.162, 23.178], [4.746, 4.206, 21.216], [4.748, 0.205, 22.797], [6.493, 8.348, 15.855], [8.241, 4.503, 19.144], [4.564, 8.39, 17.678], [2.997, 1.35, 23.223], [-0.502, 2.791, 21.697], [7.888, 9.879, 15.836], [4.692, 4.438, 18.97], [1.245, 4.202, 21.215], [6.415, 5.553, 19.064], [2.999, 8.04, 21.694], [1.248, 1.675, 21.406], [4.747, 6.927, 21.412], [1.244, 9.451, 21.21], [2.919, 7.084, 17.795], [1.261, 4.356, 19.013], [-0.505, 9.41, 23.163], [-0.502, 6.602, 23.223], [2.945, 8.276, 19.555], [2.885, 0.312, 19.123], [-0.502, 8.039, 21.693], [1.164, 1.613, 14.512], [6.497, 2.796, 21.7], [6.457, 1.767, 18.174], [6.499, 6.604, 23.226], [2.998, 2.791, 21.697], [3.027, 3.028, 19.481], [8.209, 4.412, 15.81], [-0.501, 1.351, 23.222], [8.246, 5.456, 22.8], [4.75, 1.678, 21.411], [-0.48, 3.154, 19.461], [8.286, 9.696, 19.135], [4.748, 5.455, 22.801], [8.247, 1.679, 21.409], [-0.504, 4.16, 23.168], [6.562, 0.384, 19.629], [3.056, 1.654, 17.629], [4.562, 5.766, 17.105], [1.247, 6.925, 21.408], [-0.593, 3.525, 15.624], [6.497, 8.044, 21.697], [6.533, 3.736, 15.074], [6.448, 3.122, 19.638], [4.82, 2.952, 17.5], [3.526, 3.617, 14.895], [1.428, 3.683, 15.166], [1.838, 7.687, 14.2], [1.197, 0.302, 12.582], [-0.596, 1.912, 17.504], [5.1, 2.285, 15.146], [5.871, 1.257, 11.979], [4.122, 5.61, 14.913], [4.677, 9.52, 15.802], [8.342, 5.827, 17.365], [1.137, 9.528, 14.616], [1.199, 8.316, 17.576], [9.32, 7.865, 13.024], [-0.526, 5.629, 19.347], [6.41, 7.106, 17.587], [9.763, 10.245, 11.936]]}, "run_times": ["melt and quench of 2 cells with the learned potential PET-MAD, 64 runs (163 atoms): 2,152 to 5,158 s each on 4 vCPUs (AMD EPYC, Intel Xeon).", "r²SCAN relaxation, 127 runs (163 atoms): 127 to 1,056 s each on 16 vCPUs (AMD EPYC, Intel Xeon).", "HSE06 single point, 4 runs (163 atoms): 449 to 488 s each on 16 vCPUs (AMD EPYC)."]}